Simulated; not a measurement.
{"formula": "C10H3Br2Cl2IN2", "space_group": "P1", "property": "Bader charges", "method": {"name": "r²SCAN+rVV10, with Bader's analysis of the density", "program": "our DFT code", "known_error": "In our tests on over 100 crystals, our DFT code's and VASP's mean charges of an element differed by 0.01 e in the median, and by about 0.3 e at most, in perchlorates, where our DFT code's match a calculation with all the electrons."}, "notes": ["Sites are numbered by element in the order of the structure's list, and are given only where an element's atoms differ by 0.05 e or more.", "A Bader charge is not an oxidation state: in a salt it's usually smaller, and in an alloy it also counts how the atoms share the space.", "Our own script averages the atoms' charges, and gives any maximum of the density on a bond between two like atoms of a non-metal or metalloid to those atoms.", "The values leave out spin–orbit coupling.", "The remaining notes are on the crystal's structure and ground state.", "In a crystal of molecules, the gap in r²SCAN+rVV10 was typically 35 to 45% narrower than by G₀W₀ in our tests."], "structure": {"cell": {"a": 6.813, "b": 9.011, "c": 11.722, "alpha": 90.53, "beta": 101.25, "gamma": 111.47}, "sites": [["C", "1a", 0, 0, 0], ["C", "1a", 0.0023, 0.852, 0.965], ["C", "1a", 0.0549, 0.4723, 0.3301], ["C", "1a", 0.0562, 0.0569, 0.1252], ["C", "1a", 0.0834, 0.515, 0.4479], ["C", "1a", 0.2688, 0.1412, 0.1836], ["C", "1a", 0.2896, 0.6054, 0.5124], ["C", "1a", 0.3143, 0.1828, 0.3026], ["C", "1a", 0.334, 0.664, 0.6368], ["C", "1a", 0.3467, 0.8177, 0.6681], ["C", "1a", 0.3747, 0.5717, 0.7268], ["C", "1a", 0.4049, 0.8751, 0.7848], ["C", "1a", 0.4155, 0.5916, 0.3385], ["C", "1a", 0.4324, 0.6409, 0.842], ["C", "1a", 0.4613, 0.6443, 0.4559], ["C", "1a", 0.8911, 0.0332, 0.7966], ["C", "1a", 0.8953, 0.0221, 0.1891], ["C", "1a", 0.9386, 0.8028, 0.8455], ["C", "1a", 0.9403, 0.0896, 0.9133], ["C", "1a", 0.9585, 0.0726, 0.3075], ["H", "1a", 0.4176, 0.995, 0.8108], ["H", "1a", 0.4792, 0.2451, 0.3502], ["H", "1a", 0.6246, 0.7133, 0.5024], ["H", "1a", 0.7278, 0.9563, 0.1479], ["H", "1a", 0.8498, 0.1034, 0.728], ["H", "1a", 0.8951, 0.4058, 0.2775], ["N", "1a", 0.16, 0.1482, 0.364], ["N", "1a", 0.2197, 0.511, 0.276], ["N", "1a", 0.4492, 0.7881, 0.8696], ["N", "1a", 0.8888, 0.8908, 0.764], ["I", "1a", 0.0995, 0.7117, 0.0879], ["I", "1a", 0.3451, 0.3369, 0.6848], ["Br", "1a", 0.2846, 0.9504, 0.5537], ["Br", "1a", 0.4966, 0.1949, 0.1029], ["Br", "1a", 0.843, 0.4507, 0.5187], ["Br", "1a", 0.9246, 0.2881, 0.9517], ["Cl", "1a", 0.4888, 0.5356, 0.9571], ["Cl", "1a", 0.6262, 0.633, 0.2661], ["Cl", "1a", 0.7612, 0.0355, 0.3894], ["Cl", "1a", 0.9147, 0.6149, 0.7966]], "relaxed_in": "r²SCAN+rVV10", "starting_structure": "a measured one from the Crystallography Open Database"}, "values": {"mean_charges_e": {"C": 0.25, "H": 0.1, "N": -1.28, "I": 0.23, "Br": -0.03, "Cl": -0.22}, "charges_of_unlike_sites_e": {"C1": 0.06, "C2": -0.18, "C3": 0.62, "C4": 0.03, "C5": -0.07, "C6": -0.08, "C7": 0.03, "C8": 0.62, "C9": 0.06, "C10": -0.08, "C11": -0.18, "C12": 0.63, "C13": 0.71, "C14": 0.76, "C15": 0.04, "C16": 0.63, "C17": 0.05, "C18": 0.75, "C19": -0.08, "C20": 0.72}, "mean_basin_volumes_Å3": {"C": 9.2, "H": 7.0, "N": 15.9, "I": 44.4, "Br": 36.1, "Cl": 29.3}}, "ground_state": {"method": "r²SCAN+rVV10", "program": "our DFT code", "energy_above_hull_meV_per_atom": 297, "magnetic_order": "none"}, "notes_on_the_results": {"notes": ["The basins leave out 2% of the cell, where the density is under 0.001 electrons per bohr³."]}, "run_times": {"this_property": ["Our DFT code, r²SCAN+rVV10 single point with Bader charges (40 atoms, 72 k-points): 59 s on 16 vCPUs (AMD EPYC)."]}}